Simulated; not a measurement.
{"formula": "Sm3(BO3)S3", "space_group": "P-1", "property": "band gap", "method": {"name": "HSE06, without phonons or spin–orbit coupling", "program": "our DFT code", "known_error": "In our tests on six semiconductors with 4f electrons in the core, HSE06's gap was narrower than the measured one, mostly an edge of absorption, by 0.35 eV on average and by up to 0.6."}, "notes": ["Real 4f levels can lie within the gap, and absorb light below it.", "Coordinates of k are in the reciprocal axes of the conventional cell.", "The remaining notes are on the crystal's structure and ground state.", "Sm is calculated as trivalent, with its 4f electrons held in the core, so their moment and levels are left out. Its PAW file is pslibrary's, regenerated with an added f projector that was set by agreement with VASP.", "Sm's empty 4f level may really lie below the conduction band, and narrow the gap."], "values": {"band_gap_eV": 2.34, "gap_type": "indirect", "valence_top_at": "Γ", "conduction_bottom_at": "zone-boundary point k = (0, 0, 0.5)", "least_direct_gap_eV": 2.37, "least_direct_gap_at": "Γ"}, "structure": {"cell": {"a": 4.03, "b": 7.663, "c": 11.272, "alpha": 91.27, "beta": 91.21, "gamma": 90.53}, "sites": [["Sm", "2i", 0.2258, 0.2408, 0.0051], ["Sm", "2i", 0.2302, 0.6302, 0.677], ["Sm", "2i", 0.2636, 0.1397, 0.6481], ["B", "2i", 0.3912, 0.5587, 0.1483], ["O", "2i", 0.2657, 0.6261, 0.0451], ["O", "2i", 0.2787, 0.4017, 0.1892], ["O", "2i", 0.324, 0.365, 0.8027], ["S", "2i", 0.2372, 0.6261, 0.4172], ["S", "2i", 0.2524, 0.9402, 0.8606], ["S", "2i", 0.2535, 0.1159, 0.3949]], "relaxed_in": "r²SCAN", "starting_structure": "a calculated one from the Materials Project"}, "ground_state": {"method": "r²SCAN", "program": "our DFT code", "energy_above_hull_meV_per_atom": 0, "band_gap_eV": 1.84, "magnetic_order_without_4f_moments": "none"}, "notes_on_the_results": {"notes": ["At their nearest, the two edges' k-points lie 0.28 Å⁻¹ apart."]}, "run_times": {"this_property": ["Our DFT code, HSE06 single point with band energies (20 atoms, 24 k-points, bands at 3 k-points): 3.9 min on 16 vCPUs (AMD EPYC)."]}}